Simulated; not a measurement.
{"formula": "Rb3Tl2AgCl6", "space_group": "C2/m", "property": "effective masses", "method": {"name": "r²SCAN+rVV10 without spin–orbit coupling or phonons, as the bare bands' conductivity masses, averaged over each edge's carriers at 300 K", "program": "The DFT code and BoltzTraP2 26.3.1"}, "notes": ["A carrier's mass is the harmonic mean over directions.", "The distance to the next band is the least at one k-point, among the states within 0.1 eV of the edge.", "A density-of-states mass gives the effective density of states at 300 K, and can lie under the conductivity mass where a band isn't parabolic.", "Spin–orbit coupling on its heavy atoms can change the masses markedly.", "Coordinates of k are in the reciprocal axes of the conventional cell.", "The remaining notes are on the crystal's structure and ground state.", "r²SCAN+rVV10 puts Cu's and Ag's filled d levels too high, so such a compound's gap is typically 1 to 2 eV too narrow, and can close.", "With spin–orbit coupling a gap in r²SCAN+rVV10 is usually too narrow, so it needn't be nearer the real one than the gap without."], "caution": "Some of these results are doubtful; see the notes after them.", "structure": {"cell": {"a": 7.821, "b": 13.489, "c": 7.54, "beta": 110.35}, "sites": [["Rb", "2a", 0, 0, 0], ["Rb", "4g", 0, 0.3251, 0], ["Tl", "4h", 0, 0.1635, 0.5], ["Ag", "2d", 0, 0.5, 0.5], ["Cl", "4i", 0.2733, 0, 0.7336], ["Cl", "8j", 0.2738, 0.1526, 0.2756]], "relaxed_in": "r²SCAN+rVV10", "starting_structure": "a calculated one from the Alexandria database"}, "values": {"electron_mass_mₑ": 0.66, "electron_masses_by_direction_mₑ": {"at 3° from a": 0.53, "along b": 0.54, "at 3° from the normal to the ab plane": 1.3}, "electron_density_of_states_mass_mₑ": 0.69, "effective_density_of_conduction_states_at_300_K_per_cm3": 1.4e+19, "conduction_bottom_at": "zone-boundary point k = (0, 0, 0.5)", "distance_to_the_next_conduction_band_eV": 1.08, "hole_mass_mₑ": 27, "hole_masses_by_direction_mₑ": {"at 8° from a": 19, "at 8° from the normal to the ab plane": 28, "along b": 41}, "hole_density_of_states_mass_mₑ": 19, "effective_density_of_valence_states_at_300_K_per_cm3": 2e+21, "valence_top_at": "near k = (0.44, 0, −0.24)", "distance_to_the_next_valence_band_eV": 0.0}, "ground_state": {"method": "r²SCAN+rVV10", "program": "dft", "energy_above_hull_meV_per_atom": 53, "magnetic_order": "none"}, "notes_on_the_results": {"notes": ["HSE06 puts the valence top at zone-boundary point k = (0, 1, 0.5), so the holes' masses may differ from these.", "The remaining notes are on the crystal's structure and ground state.", "The crystal's relaxation moved far from the starting structure."], "on_the_method": {"known_error": "We have no test on bands as narrow as its holes', whose masses depend strongly on the functional, and whose real carriers often hop as small polarons."}}, "run_times": {"this_property": ["r²SCAN+rVV10 single point with band energies, 5 runs (12 atoms, 3×3×3 k-mesh): from 13 s (bands at 46 k-points) to 29 s (bands at 320 k-points) on 16 vCPUs (Intel Xeon), summing to 1.8 min.", "r²SCAN+rVV10 single point with band energies (12 atoms, 3×3×3 k-mesh, bands at 1 k-point): 10 s on 4 vCPUs (Intel Xeon).", "BoltzTraP2, band interpolation and Boltzmann transport (12 atoms, 5 bands, 451 irreducible k-points): 3 s on 4 vCPUs (AMD EPYC).", "Together these used 29 vCPU-minutes."]}}